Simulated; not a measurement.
{"material": "amorphous Sc₀.₆Y₀.₄O₁.₅ on monolayer MoS₂", "family": "amorphous insulators on monolayer channels", "design": {"channel": "MoS2", "host": "Sc", "guest": "Y", "share": 0.4, "nitrogen": 0}, "what": "one cell of amorphous Sc₀.₆Y₀.₄O₁.₅", "formula": "Sc24Y16O60", "method": "Quenched from the melt with the learned potential PET-MAD, which also gave the vibrations, and relaxed with its cell in r²SCAN (our DFT code). The gap with vibrations is from one snapshot, so its difference from the gap at rest is noisy. A gap is at Γ. It passes over one filled level for every 20 anions, and up to as many empty ones that are spread over fewer than ten atoms. The optical permittivity is from r²SCAN in VASP.", "check_against_measurements": {"summary": "This method failed its check, against 20 barriers for holes by photoemission on MoS₂ and WS₂ of one or more layers. A change of insulator was 1.31 eV off (root mean square), where 0.5 was allowed and predicting no change gives 1.28. The values were 1.0 eV off, and the worst, one each of TiO₂ and ZnO, 2.5 eV. Three changes of channel on silica were 0.95 eV off, against 0.57. Six conduction edges by internal photoemission were from 0.4 eV too low to 1.4 eV too high. These figures are from before hydrogen was tethered to the anions in the melt. The channel's gap, which the barrier for electrons subtracts, is unchecked, as are the density, the permittivity and the bonds.", "properties": {}}, "caveats": ["By our own rule, a cell is partly crystallised if its cations' strongest Bragg peak is over half a perfect crystal's. Glassy ones have 0.15 to 0.4 of it, and some lie between.", "The hybrid's gaps of these glasses can miss those of real films by about 2 eV either way. Silica's is 9.9 eV against a measured 8.9 (Afanas'ev and Stesmans, 2000)."], "quench_ps": 14.4, "partly_crystallised": false, "density_g_cm3": 4.41, "optical_permittivity_zz": 4.105, "gap_ev": {"r2scan": 4.414, "hse06": 5.528, "dielectric_dependent_pbe0": 6.219, "dielectric_dependent_pbe0_with_vibrations": 5.708}, "cations": {"Sc": {"anions_around": 5.75, "median_bond_angstrom": 2.103}, "Y": {"anions_around": 6.75, "median_bond_angstrom": 2.333}}, "largest_force_left_ev_angstrom": 0.032, "structure_from_learned_potential": {"lattice_angstrom": [[10.937, 0.0, 0.0], [0.0, 10.937, 0.0], [0.0, 0.0, 10.937]], "sites_fractional": [["Y", 0.4107, 0.5751, 0.7749], ["Y", 0.7428, 0.9315, 0.0665], ["O", 0.7968, 0.7851, 0.508], ["Sc", 0.5265, 0.2855, 0.2752], ["Sc", 0.9271, 0.7141, 0.2174], ["O", 0.1684, 0.2455, 0.4872], ["Y", 0.5899, 0.528, 0.5207], ["Sc", 0.7069, 0.6588, 0.9526], ["O", 0.416, 0.2568, 0.4264], ["O", 0.3241, 0.7476, 0.1604], ["Y", 0.2048, 0.6223, 0.5374], ["O", 0.0318, 0.7352, 0.3726], ["Y", 0.7478, 0.4239, 0.7605], ["Sc", 0.7392, 0.2191, 0.0073], ["O", 0.9517, 0.434, 0.7976], ["O", 0.3581, 0.9235, 0.9476], ["O", 0.131, 0.9914, 0.4517], ["Y", 0.3787, 0.5931, 0.2798], ["O", 0.9649, 0.4504, 0.4284], ["O", 0.9604, 0.5002, 0.1695], ["Sc", 0.631, 0.2378, 0.5403], ["Sc", 0.7083, 0.9597, 0.569], ["Y", 0.9881, 0.8847, 0.5462], ["O", 0.7913, 0.2836, 0.6162], ["O", 0.099, 0.9429, 0.7213], ["O", 0.6412, 0.3842, 0.3985], ["O", 0.4328, 0.4105, 0.1714], ["O", 0.2982, 0.7361, 0.4098], ["Sc", 0.2045, 0.6574, 0.0344], ["O", 0.8318, 0.7515, 0.0584], ["Y", 0.5402, 0.9805, 0.811], ["O", 0.2014, 0.2158, 0.9674], ["Sc", 0.4633, 0.7834, 0.0398], ["O", 0.6416, 0.1399, 0.3536], ["Sc", 0.8985, 0.6191, 0.4783], ["Sc", 0.7484, 0.7326, 0.6934], ["Y", 0.2066, 0.0884, 0.6308], ["Y", 0.9108, 0.0681, 0.7985], ["O", 0.7678, 0.4869, 0.9781], ["Sc", 0.2558, 0.8456, 0.8001], ["O", 0.301, 0.2638, 0.7066], ["O", 0.0207, 0.6815, 0.6097], ["Y", 0.1923, 0.8555, 0.2872], ["Sc", 0.9758, 0.8047, 0.949], ["Sc", 0.8139, 0.0784, 0.319], ["Sc", 0.515, 0.0086, 0.2936], ["O", 0.8698, 0.6851, 0.8329], ["O", 0.5568, 0.3617, 0.6559], ["O", 0.618, 0.5982, 0.787], ["O", 0.2178, 0.5271, 0.1646], ["O", 0.9668, 0.984, 0.9693], ["O", 0.1186, 0.724, 0.8728], ["O", 0.1593, 0.2868, 0.2001], ["O", 0.5769, 0.879, 0.1798], ["O", 0.6296, 0.3197, 0.8933], ["O", 0.1343, 0.4689, 0.9498], ["O", 0.616, 0.8306, 0.9331], ["Sc", 0.9453, 0.4408, 0.9899], ["Sc", 0.2659, 0.3771, 0.0614], ["O", 0.561, 0.6192, 0.0663], ["O", 0.1793, 0.4858, 0.6946], ["Y", 0.8061, 0.4129, 0.2775], ["O", 0.3489, 0.6901, 0.9203], ["O", 0.8645, 0.0541, 0.4993], ["O", 0.402, 0.4168, 0.9158], ["O", 0.5932, 0.8325, 0.6626], ["Y", 0.2534, 0.147, 0.3311], ["Y", 0.4252, 0.8446, 0.531], ["O", 0.4241, 0.1419, 0.1878], ["O", 0.2413, 0.4792, 0.4011], ["O", 0.9179, 0.2594, 0.9738], ["O", 0.7946, 0.6197, 0.318], ["O", 0.5961, 0.9108, 0.4293], ["O", 0.3591, 0.9672, 0.6883], ["O", 0.6663, 0.3271, 0.149], ["O", 0.6045, 0.0912, 0.6459], ["O", 0.0451, 0.1983, 0.7094], ["O", 0.8356, 0.9108, 0.7051], ["Sc", 0.5628, 0.4385, 0.0332], ["Sc", 0.1026, 0.4373, 0.287], ["O", 0.3603, 0.9749, 0.3771], ["O", 0.313, 0.7298, 0.6728], ["O", 0.7715, 0.5636, 0.6034], ["O", 0.9159, 0.2347, 0.3155], ["Sc", 0.0356, 0.5926, 0.7682], ["O", 0.8134, 0.1043, 0.1369], ["Sc", 0.3282, 0.0854, 0.0291], ["Sc", 0.4669, 0.2784, 0.8053], ["Y", 0.031, 0.1431, 0.099], ["Sc", 0.1414, 0.3338, 0.7998], ["O", 0.8257, 0.8865, 0.2638], ["O", 0.1847, 0.0311, 0.1699], ["O", 0.7246, 0.0673, 0.9044], ["O", 0.4588, 0.1366, 0.9116], ["Sc", 0.6812, 0.7767, 0.3368], ["O", 0.3988, 0.5267, 0.5745], ["O", 0.5419, 0.6634, 0.3854], ["Y", 0.9624, 0.2563, 0.5172], ["Sc", 0.3134, 0.3591, 0.5393], ["O", 0.0724, 0.7663, 0.1118]]}, "structure_after_r2scan": {"lattice_angstrom": [[10.727, -0.131, -0.139], [-0.131, 11.121, -0.077], [-0.139, -0.077, 10.929]], "sites_fractional": [["Y", 0.4029, 0.5713, 0.7737], ["Y", 0.751, 0.9325, 0.0708], ["O", 0.7964, 0.7878, 0.5063], ["Sc", 0.5238, 0.284, 0.2705], ["Sc", 0.9331, 0.6813, 0.2092], ["O", 0.1704, 0.2429, 0.4884], ["Y", 0.5892, 0.5336, 0.5217], ["Sc", 0.7051, 0.662, 0.9497], ["O", 0.4207, 0.2458, 0.4298], ["O", 0.3275, 0.742, 0.1588], ["Y", 0.2034, 0.6137, 0.5329], ["O", 0.0257, 0.7345, 0.3671], ["Y", 0.7424, 0.4285, 0.7567], ["Sc", 0.7352, 0.2144, 0.0058], ["O", 0.9485, 0.4363, 0.7969], ["O", 0.3605, 0.9219, 0.9455], ["O", 0.137, 0.9902, 0.4546], ["Y", 0.3816, 0.5925, 0.28], ["O", 0.9744, 0.4604, 0.4347], ["O", 0.9576, 0.4948, 0.1722], ["Sc", 0.6168, 0.2387, 0.5358], ["Sc", 0.7089, 0.967, 0.5712], ["Y", 0.9893, 0.8869, 0.5436], ["O", 0.7821, 0.3003, 0.6025], ["O", 0.0986, 0.9476, 0.7261], ["O", 0.6298, 0.3921, 0.3947], ["O", 0.4343, 0.4102, 0.1705], ["O", 0.2928, 0.7293, 0.4058], ["Sc", 0.2077, 0.6485, 0.032], ["O", 0.8328, 0.7511, 0.066], ["Y", 0.5413, 0.9808, 0.812], ["O", 0.2001, 0.2133, 0.968], ["Sc", 0.4656, 0.784, 0.0384], ["O", 0.6433, 0.1462, 0.3529], ["Sc", 0.8989, 0.6239, 0.4766], ["Sc", 0.7469, 0.7392, 0.6923], ["Y", 0.2071, 0.0904, 0.6351], ["Y", 0.9166, 0.064, 0.8024], ["O", 0.767, 0.4936, 0.9753], ["Sc", 0.2556, 0.8434, 0.7958], ["O", 0.2974, 0.2673, 0.7088], ["O", 0.0252, 0.6888, 0.6089], ["Y", 0.1914, 0.8486, 0.2809], ["Sc", 0.9781, 0.8022, 0.9541], ["Sc", 0.8174, 0.0857, 0.3238], ["Sc", 0.5174, 0.0078, 0.2906], ["O", 0.8682, 0.6894, 0.8343], ["O", 0.5417, 0.3606, 0.6521], ["O", 0.6141, 0.5991, 0.7799], ["O", 0.2156, 0.5218, 0.1679], ["O", 0.9645, 0.9788, 0.9747], ["O", 0.1182, 0.7224, 0.8726], ["O", 0.1634, 0.2798, 0.2022], ["O", 0.5761, 0.8829, 0.1749], ["O", 0.6326, 0.3211, 0.8913], ["O", 0.1352, 0.4651, 0.9535], ["O", 0.6201, 0.8299, 0.9312], ["Sc", 0.9426, 0.437, 0.9879], ["Sc", 0.2671, 0.3734, 0.0664], ["O", 0.5614, 0.6195, 0.064], ["O", 0.1789, 0.4901, 0.7005], ["Y", 0.8033, 0.4093, 0.2864], ["O", 0.3492, 0.6887, 0.9174], ["O", 0.8699, 0.0613, 0.5066], ["O", 0.4015, 0.4146, 0.9172], ["O", 0.5935, 0.8386, 0.661], ["Y", 0.2516, 0.1367, 0.3345], ["Y", 0.4239, 0.8428, 0.5262], ["O", 0.4227, 0.1394, 0.187], ["O", 0.2494, 0.4692, 0.3997], ["O", 0.9158, 0.2595, 0.9714], ["O", 0.7903, 0.6167, 0.3166], ["O", 0.5975, 0.9161, 0.4284], ["O", 0.3586, 0.9666, 0.6856], ["O", 0.6673, 0.3256, 0.1476], ["O", 0.6064, 0.0953, 0.6467], ["O", 0.0424, 0.2005, 0.7125], ["O", 0.8375, 0.911, 0.7048], ["Sc", 0.567, 0.4406, 0.0325], ["Sc", 0.104, 0.4243, 0.2912], ["O", 0.3598, 0.9665, 0.367], ["O", 0.3122, 0.7292, 0.669], ["O", 0.776, 0.5705, 0.6051], ["O", 0.9209, 0.2458, 0.3235], ["Sc", 0.0303, 0.5969, 0.764], ["O", 0.8182, 0.1106, 0.1391], ["Sc", 0.3269, 0.0825, 0.0273], ["Sc", 0.465, 0.2775, 0.8082], ["Y", 0.0317, 0.1431, 0.0978], ["Sc", 0.1415, 0.3383, 0.8019], ["O", 0.8193, 0.9055, 0.2722], ["O", 0.1806, 0.0261, 0.1678], ["O", 0.7256, 0.0642, 0.904], ["O", 0.4593, 0.1365, 0.9128], ["Sc", 0.6886, 0.7834, 0.3403], ["O", 0.3966, 0.5289, 0.5733], ["O", 0.5425, 0.6728, 0.3947], ["Y", 0.9626, 0.2653, 0.5267], ["Sc", 0.3231, 0.3543, 0.5395], ["O", 0.0761, 0.753, 0.111]]}, "run_times": ["r²SCAN and HSE06 on the channel in our DFT code, 2 runs (3 to 12 atoms): 8 to 30 s each on 16 vCPUs (AMD EPYC, Intel Xeon).", "melt, quench and vibrations of the glass with PET-MAD, 6 runs (100 atoms): 2,386 to 2,491 s each on 4 vCPUs (AMD EPYC).", "r²SCAN relaxation of the glass in our DFT code, 6 runs (100 atoms): 140 to 402 s each on 16 vCPUs (AMD EPYC, Intel Xeon).", "levels of the glass in our DFT code, once with HSE06 and twice with dielectric-dependent PBE0, 6 runs (100 atoms): 221 to 456 s each on 16 vCPUs (AMD EPYC, Intel Xeon).", "melt and quench of the film with PET-MAD, 16 runs (127 atoms): 1,159 to 7,554 s each on 4 vCPUs (AMD EPYC, Intel Xeon).", "relaxation of the sheet on the film with PET-MAD and D3, 16 runs (163 atoms): 347 to 991 s each on 4 vCPUs (AMD EPYC, Intel Xeon).", "r²SCAN+rVV10 relaxation of the stack in our DFT code, 16 runs (163 atoms): 68 to 150 s each on 16 vCPUs (AMD EPYC, Intel Xeon)."]}